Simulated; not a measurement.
{"formula": "AgCu3F6", "space_group": "C2/m", "property": "surface energy and work function", "of": {"face": "(2 0 1)", "termination": "3 F, with AgCu3 at 0.39 Å beneath it as cut"}, "method": {"name": "r²SCAN on a slab", "program": "dft", "known_error": "In our r²SCAN tests on four faces of Fe and Ni, work functions were 0.25 to 1.0 eV too low, and Fe's mean surface energy matched measurement; other magnets' are untested."}, "notes": ["The slab was started in the crystal's magnetic order, and no other was tried at the face.", "The surface stress is rough: in our test on one face of a metal, it went from 0.8 to 1.9 N/m with the mesh and the thickness.", "The moments are sizes, for each element's outermost atoms, however deep those lie. Each is within a sphere whose radius is about 0.4 of its atom's shortest bond, so a change in that bond at the face changes the value by that alone.", "The cut breaks 8.7 Cu–F (2.37 Å) and 4.3 Ag–F (2.44 Å) bonds per nm², for the two new faces together.", "The slab is bare and stoichiometric. A learned potential (PET-OMat) chose its cut and starting positions, from which r²SCAN relaxed it. A reconstruction may have been missed, and no other thickness was tried.", "The remaining notes are on the crystal's structure and ground state.", "Without a U, r²SCAN can turn an insulating oxide or halide with moments into a metal.", "r²SCAN can give a metal moments that are too large, or that the real one lacks, and can choose the wrong order."], "caution": "Some of these results are doubtful; see the notes after them.", "values": {"surface_energy_J_per_m2": 0.22, "work_function_eV": 4.64, "tensile_surface_stress_averaged_over_directions_N_per_m": 0.7, "outer_atoms_move_out_from_slab_middle_A": {"F": {"least": -0.13, "greatest": 0.04}}, "moment_within_spheres_of_topmost_atoms_μB": {"Cu": 0.55}, "their_moment_within_spheres_in_the_crystal_μB": {"Cu": 0.54}}, "structure": {"cell": {"a": 10.783, "b": 7.244, "c": 3.197, "beta": 92.26}, "sites": [["Ag", "2a", 0, 0, 0], ["Cu", "2b", 0, 0.5, 0], ["Cu", "4f", 0.25, 0.25, 0.5], ["F", "4i", 0.1835, 0, 0.474], ["F", "8j", 0.1204, 0.3075, 0.8974]], "relaxed_in": "r²SCAN", "starting_structure": "a calculated one from the Alexandria database", "slab": {"atoms": 40, "thickness_A": 10.8, "surface_cell": {"a": 7.24, "b": 7.33, "gamma": 119.6}}}, "ground_state": {"method": "r²SCAN", "program": "dft", "energy_above_hull_meV_per_atom": 73, "magnetic_order": "ferromagnetic", "kind_of_order_is_decided_in_this_method": false}, "notes_on_the_results": {"notes": ["The atoms of so soft a crystal can stay where the learned potential left them, with forces under the limit, so the outer atoms' moves are unsure.", "The remaining notes are on the crystal's structure and ground state.", "The crystal's relaxation began in space group Cmmm with 10 atoms in the primitive cell, and didn't keep that symmetry.", "The magnetic order is undecided, since the lowest states are too close to rank with confidence.", "The ground state's Fermi level lies about 0.3 eV above a gap of about 0.6 eV, with 1 electron between them for every 10 atoms."]}, "run_times": {"this_property": ["The learned potential PET-OMat, first guess at the structure, which DFT may not use (40 atoms): 58 s on 4 vCPUs (AMD EPYC).", "The learned potential PET-OMat, screening and relaxations of candidate slabs, 3 runs: from 7 s (at most 118 atoms) to 4.6 min (at most 96 atoms, 3 faces) on 16 vCPUs (AMD EPYC), summing to 7.3 min.", "r²SCAN relaxation in a fixed cell, 3 runs (spin-polarised, cell with vacuum, 5 steps): from 60 s (40 atoms, 25 k-points) to 2.9 min (80 atoms, 15 k-points) on 16 vCPUs (AMD EPYC), summing to 5.7 min.", "r²SCAN single point, 5 runs (spin-polarised): from 86 s (40 atoms, 64 k-points, cell with vacuum) to 7.8 min (80 atoms, 40 k-points, cell with vacuum) on 16 vCPUs, summing to 24 min.", "Together these used 9.8 vCPU-hours.", "These runs were for 3 cuts of its faces together."]}}